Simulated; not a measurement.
{"series": "Guests put into the same voids of amorphous W₂N, in which only the guest changes", "guest": "Pd", "host": "amorphous W₂N", "what": "One extra Pd atom, put in turn into each cell's roomiest void and the roomiest that lies 4.5 Å or more from that, and the lowest way that was found out of the place in which it comes to rest. That can be the site of a host atom, which it has pushed away. These are single hops, often uphill or with neighbours moving too, and not a path across the film.", "method": "Plane-wave PAW DFT in our DFT code, in neutral cells at the host's own lattice, with a Gaussian smearing of 0.1 eV and no vibrational terms. r²SCAN relaxed the atoms to about 0.025 eV/Å, and ran climbing-image elastic bands to 0.06, at the one k-point (¼, ¼, ¼) and without the program's default test that a top has only one unstable direction. Its energies are single points with a search for lower electronic states, on a shifted 2×2×2 mesh, with a smooth cutoff centred on 510 eV, and are extrapolated to no smearing. PBEsol and RPBE have the same structures, scaled to the host's volume in that functional, with no relaxation or search of their own, so a very low barrier can come out negative. They start from r²SCAN's state, or for a foreign guest from V to Ni afresh, with a moment on it.", "search": "The learned potential PET-MAD-S 1.6 let the guest fall, up to six times, to any lower state that it found within 2 Å or behind a barrier under 0.3 eV. It then pulled it in up to 16 directions until it rested in a well 2 Å or more away, and relaxed up to six of those paths. r²SCAN ran up to four of the lowest. From r²SCAN's start, another learned potential then made bands to up to 32 points around the guest, and r²SCAN ran up to three of the lowest. Where r²SCAN met a lower start, both searches proposed again from there, for up to six rounds in all. r²SCAN's lowest band from the last start that moves the guest 1.8 Å or more is given, with any that ends in a well preferred. In 5 of the voids a like guest's result pointed to a much lower path or site, so its path, or its whole structure with this guest in its place, was tried too, with more rounds from any lower start. ", "definitions": "The solution energy is the cell's with the guest, less the host's and that of an atom of the guest's element. Where the host relaxed to a lower state once the guest was taken out, that state is the reference (host_settled_by_eV). The barrier is the path's top over its start, and the top over the element is the sum of those two. Any settling of the glass along the path counts in its top and end. An element's reference is its crystal, relaxed in each functional: face-centred cubic Pd (μB an atom: 0.4 in r²SCAN, 0.2 in PBEsol, 0.4 in RPBE, though the real metal is no magnet). A rate is (kT/h) exp(−barrier/kT), with that prefactor assumed, for a guest that is already at the start. It ignores the hop back, and so is no rate of diffusion. Neighbours lie within 0.45 Å of the sum of the two covalent radii. Charges and volumes are Bader's, and are null where the program warned of unstable basins at or beside the guest, and for Be, whose charges proved erratic. Moments are Hirshfeld's, and in a host that is otherwise no magnet a small one on the cell alone may be an artefact. atoms_near lists those within 3.6 Å of the guest, by their x, y and z from it in Å. band is at the one k-point, and gives each image's distance of the guest from its start in Å, and its energy in eV. Of the other bands, an unfinished one was usually stopped as too high, so its top is no saddle, and one to no well ends under 0.05 eV below its top. band's_warnings are the program's own codes. estimated_change_at_a_relaxed_volume_eV comes from the pressures and the bulk modulus, and isn't included in any value.", "lab_check": "This missed its check. It rests on three loose measurements of Cu's activation energy, with a mark of 25% on average. The last probably includes the energy of solution, and our mean top over the element is 58% under it. We found no value that we could use for amorphous Ta–N, Ta–Si–N, Ti–Si–N, W–N or a carbide. In 32 scored cases in metallic glasses the same barrier was on average 53% off, and too low in all. So these single hops' barriers and rates shouldn't be taken for those of long-range diffusion. No solution energy was checked.", "known_errors": "Sites differ, so in nitrides and carbides a case's mean solution energy has a standard error of about 0.24 eV (34% of its typical size), and its mean barrier one of 0.23 eV (18%). In other hosts those are 0.16 eV (26%) and 0.18 eV (16%). A missed path leaves a barrier too high, and a missed site leaves a solution energy too high and usually its barrier too low. A settling of the glass that no run exposed counts as binding, and leaves a solution energy too low. The later rounds of the search lowered the first round's top by over 0.1 eV in 161 of 791 voids. In 5% of hops the motion across the top is chiefly the host's, so the barrier of the guest's own step may differ. In 15 cases, a search twice as hard from another seed moved 90 solution energies by a mean of 0.24 eV (31% of their mean size): 22 down and 14 up by over 0.1 eV, and at worst by 2.0. It moved 88 barriers by a mean of 0.29 eV (22% of their mean size): 22 down and 24 up by over 0.1 eV, and at worst by 2.5. It moved those 15 cases' mean barriers by a mean of 0.16 eV (12% of their mean size). Going from the one k-point to the mesh moved 1309 barriers of voids and vacancies by a mean of 0.05 eV (5% of their mean size), and a 3×3×3 mesh then moved 16 voids' barriers by a mean of 0.02 eV (1% of their mean size). VASP's r²SCAN, on the same structures, differed from 23 barriers by a mean of 0.005 eV (0.5% of their mean size). The test of a top's order left 13 voids' barriers unchanged, 12 of them in metallic glasses. Three more, in trial cells of nitrides, gave no comparison, as the repeat found a lower start. No larger cell was tried.", "the_host": {"cells": "3 periodic cells with no surface, chosen from four or five for a low energy and no strong Bragg peak, though so small a cell can be partly ordered or demixed. Learned potentials quenched them from the melt (PET-MAD-S 1.6 at about 300 K/ps), with springs to keep hot anions from pairing. The learned PET-MAD-S 1.6 annealed each briefly and kept whichever of 520 or more local disturbances, swaps of unlike atoms among them, lowered it, and r²SCAN relaxed it to about zero stress. Such a glass can still settle further, and a deposited film can be more porous, less pure or crystalline.", "atoms_in_a_cell": {"N": 36, "W": 72}, "in_r²SCAN_without_spin": {"density_g_cm3": 16.05, "one_cell's_rough_bulk_modulus_GPa": 280, "states_at_the_Fermi_level_per_eV_and_atom": 0.44, "mean_Bader_charges_e": {"N": -1.51, "W": 0.76}}}, "over_the_voids": {"solution_energy_eV": {"count": 6, "mean": {"PBEsol": -0.33, "RPBE": 0.04}, "r²SCAN's_range": [1.46], "r²SCAN's_standard_error": 0.33, "methods'_agreement_beyond_0.05_eV": {"on_each_member's_sign": {"agree": 4, "disagree": 1, "too_close_to_tell": 1}, "on_each_pair's_order": {"agree": 13, "disagree": 0, "too_close_to_tell": 2}}}, "barrier_eV": {"count": 6, "mean": {"PBEsol": 1.91, "RPBE": 1.72}, "r²SCAN's_range": [0.85, 3.13], "r²SCAN's_standard_error": 0.41, "methods'_agreement_beyond_0.05_eV": {"on_each_member's_sign": {"agree": 6, "disagree": 0}, "on_each_pair's_order": {"agree": 13, "disagree": 1, "too_close_to_tell": 1}}}, "top_over_the_element_eV": {"count": 6, "mean": {"r²SCAN": 1.82, "PBEsol": 1.58, "RPBE": 1.77}, "r²SCAN's_range": [0.57, 2.84], "r²SCAN's_standard_error": 0.37, "methods'_agreement_beyond_0.05_eV": {"on_each_member's_sign": {"agree": 6, "disagree": 0}, "on_each_pair's_order": {"agree": 14, "disagree": 1}}}}, "voids": [{"cell": 1, "solution_energy_eV": {"r²SCAN": -0.14, "PBEsol": -0.33}, "barrier_eV": {"r²SCAN": 1.17, "PBEsol": 1.12, "RPBE": 1.08}, "top_over_the_element_eV": {"r²SCAN": 1.03, "PBEsol": 0.79, "RPBE": 1.13}, "end_over_start_eV": {"r²SCAN": 0.64, "PBEsol": 0.49, "RPBE": 0.56}, "log10_of_the_hop's_rate_per_s": {"100 °C": {"r²SCAN": -2.8, "PBEsol": -2.3, "RPBE": -1.6, "spread": 1.2}, "400 °C": {"r²SCAN": 4.4, "PBEsol": 4.7, "RPBE": 5.1, "spread": 0.7}}, "in_r²SCAN": {"start's_distance_from_the_void_Å": 0.1, "at_the_start": {"neighbours": {"N": {"count": 2, "shortest_Å": 2.23, "mean_Å": 2.34}, "W": {"count": 8, "shortest_Å": 2.68, "mean_Å": 2.89}}, "charge_e": -0.18, "volume_Å³": 16.4, "moment_μB": 0.0}, "host_atoms_displaced_over_1_Å_at_the_start": {}, "rise_in_the_cell's_pressure_on_insertion_GPa": 1.01, "estimated_change_at_a_relaxed_volume_eV": {"solution_energy": -0.02, "barrier": -0.01}, "at_the_top": {"neighbours": {"N": {"count": 2, "shortest_Å": 2.1, "mean_Å": 2.21}, "W": {"count": 9, "shortest_Å": 2.68, "mean_Å": 3.02}}, "charge_e": 0.03, "volume_Å³": 16.1, "moment_μB": 0.0}, "moving_most_across_the_top": "the guest", "at_the_end": {"neighbours": {"N": {"count": 3, "shortest_Å": 2.22, "mean_Å": 2.3}, "W": {"count": 9, "shortest_Å": 2.62, "mean_Å": 2.88}}, "charge_e": -0.17, "volume_Å³": 15.6, "moment_μB": 0.0}, "jump_Å": 2.13, "neighbours_left_behind": 5, "other_atoms_that_moved_over_1_Å": [], "band": [[0.0, 0.0], [0.5, 0.36], [1.0, 0.93], [1.4, 1.15], [1.8, 0.96], [2.1, 0.77], [2.1, 0.69]], "other_bands'_tops_eV": ["1.15", "2.36 (unfinished)", "2.87 (unfinished)"], "moved_with_spin": false, "rise_in_the_cell's_pressure_from_start_to_top_GPa": 0.19}}, {"cell": 1, "doubts": ["Some of these results are doubtful; see the notes after them."], "solution_energy_eV": {"r²SCAN": -0.27, "PBEsol": -0.46, "RPBE": -0.11}, "barrier_eV": {"r²SCAN": 0.85, "PBEsol": 0.91, "RPBE": 0.7}, "top_over_the_element_eV": {"r²SCAN": 0.57, "PBEsol": 0.46, "RPBE": 0.59}, "end_over_start_eV": {"r²SCAN": 0.76, "PBEsol": 0.73, "RPBE": 0.68}, "log10_of_the_hop's_rate_per_s": {"100 °C": {"r²SCAN": 1.5, "PBEsol": 0.5, "RPBE": 3.4, "spread": 2.9}, "400 °C": {"r²SCAN": 6.8, "PBEsol": 6.3, "RPBE": 7.9, "spread": 1.6}}, "host_settled_by_eV": {"r²SCAN": 1.47}, "in_r²SCAN": {"start's_distance_from_the_void_Å": 0.6, "at_the_start": {"neighbours": {"N": {"count": 1, "shortest_Å": 2.25, "mean_Å": 2.25}, "W": {"count": 8, "shortest_Å": 2.62, "mean_Å": 2.85}}, "charge_e": -0.56, "volume_Å³": 18.2, "moment_μB": 0.0, "atoms_near": "N -1.32 0.79 1.64; W 1.36 1.43 -1.71; W 1.12 -1.58 -1.77; N -2.22 -1.55 0.10; W 0.40 1.00 2.49; W 1.49 -2.03 1.35; W -2.82 0.43 0.33; W -1.09 2.66 0.44; N 0.60 -2.92 -0.39; W -1.86 -1.47 -1.85; N 0.77 2.94 -0.44; N 2.64 -0.10 -1.74; W 3.19 0.49 0.20; N 1.24 -0.82 2.92; N 2.50 1.40 2.00"}, "host_atoms_displaced_over_1_Å_at_the_start": {"N": 2, "W": 2}, "rise_in_the_cell's_pressure_on_insertion_GPa": 1.18, "estimated_change_at_a_relaxed_volume_eV": {"solution_energy": -0.04, "barrier": -0.06}, "at_the_top": {"neighbours": {"W": {"count": 7, "shortest_Å": 2.51, "mean_Å": 2.8}}, "charge_e": -0.5, "volume_Å³": 18.4, "moment_μB": 0.0, "atoms_near": "W 2.18 0.97 -0.76; W -2.24 -0.25 1.44; W -1.26 -2.19 -0.86; N 1.37 2.30 0.58; W 1.76 -2.06 -0.67; N -0.70 -0.09 2.72; W 0.37 -0.66 -2.73; N -0.92 2.60 -0.90; W -0.46 2.55 1.30; N -1.58 -0.75 -2.32; N -1.60 -2.18 1.09; W -2.58 1.87 -0.19; N 0.24 -2.77 -1.96; N 3.33 -0.66 -0.72; W 0.97 0.34 3.43"}, "moving_most_across_the_top": "the guest", "at_the_end": {"neighbours": {"N": {"count": 2, "shortest_Å": 2.32, "mean_Å": 2.42}, "W": {"count": 8, "shortest_Å": 2.54, "mean_Å": 2.83}}, "charge_e": -0.39, "volume_Å³": 17.3, "moment_μB": 0.0}, "jump_Å": 1.94, "neighbours_left_behind": 4, "other_atoms_that_moved_over_1_Å": [], "band": [[0.0, 0.0], [0.0, 0.06], [0.1, 0.03], [0.5, 0.36], [0.9, 0.81], [1.3, 0.89], [1.9, 0.8]], "other_bands'_tops_eV": ["2.10 (unfinished)", "3.68 (unfinished)", "3.70 (unfinished)", "3.95 (unfinished)"], "moved_with_spin": false, "rise_in_the_cell's_pressure_from_start_to_top_GPa": 0.83}, "notes_on_the_results": {"doubts": ["The host settled by 1.5 eV around this guest, so its cell is no longer quite the one that other guests met."]}}, {"cell": 2, "doubts": ["Some of these results are doubtful; see the notes after them."], "solution_energy_eV": {"r²SCAN": -0.29, "PBEsol": -0.63, "RPBE": -0.35}, "barrier_eV": {"r²SCAN": 3.13, "PBEsol": 3.09, "RPBE": 2.87}, "top_over_the_element_eV": {"r²SCAN": 2.84, "PBEsol": 2.47, "RPBE": 2.51}, "end_over_start_eV": {"r²SCAN": 2.01, "PBEsol": 2.08, "RPBE": 1.83}, "log10_of_the_hop's_rate_per_s": {"100 °C": {"r²SCAN": -29.4, "PBEsol": -28.9, "RPBE": -25.8, "spread": 3.6}, "400 °C": {"r²SCAN": -10.3, "PBEsol": -10.0, "RPBE": -8.3, "spread": 2.0}}, "host_settled_by_eV": {"r²SCAN": 1.42}, "in_r²SCAN": {"start's_distance_from_the_void_Å": 1.2, "at_the_start": {"neighbours": {"N": {"count": 1, "shortest_Å": 2.51, "mean_Å": 2.51}, "W": {"count": 9, "shortest_Å": 2.65, "mean_Å": 2.76}}, "charge_e": -0.77, "volume_Å³": 16.4, "moment_μB": 0.0}, "host_atoms_displaced_over_1_Å_at_the_start": {"N": 5, "W": 2}, "rise_in_the_cell's_pressure_on_insertion_GPa": 2.24, "estimated_change_at_a_relaxed_volume_eV": {"solution_energy": -0.02, "barrier": -0.1}, "at_the_top": {"neighbours": {"N": {"count": 1, "shortest_Å": 2.44, "mean_Å": 2.44}, "W": {"count": 9, "shortest_Å": 2.6, "mean_Å": 2.94}}, "charge_e": -0.39, "volume_Å³": 17.3, "moment_μB": 0.0, "atoms_near": "N 0.45 1.98 1.34; W -0.57 2.50 -0.43; W -1.03 -1.97 -1.35; N 0.44 -1.41 2.29; W -1.22 -2.02 1.40; W 2.18 1.69 0.38; N 0.28 -2.83 0.16; W -1.90 0.44 -2.19; N -2.42 1.59 -0.52; W 1.97 -1.94 0.99; N 2.54 0.03 1.51; W -2.99 -0.48 0.23; N 2.96 0.51 -1.20; W -0.67 1.44 2.96; W 2.57 -1.48 -1.79; N 0.99 2.98 -1.60; N 0.83 -2.39 -2.47"}, "moving_most_across_the_top": "the guest", "at_the_end": {"neighbours": {"N": {"count": 2, "shortest_Å": 2.24, "mean_Å": 2.27}, "W": {"count": 8, "shortest_Å": 2.69, "mean_Å": 2.95}}, "charge_e": -0.22, "volume_Å³": 18.1, "moment_μB": 0.0}, "jump_Å": 3.05, "neighbours_left_behind": 7, "other_atoms_that_moved_over_1_Å": ["W 3.3", "N 1.8", "N 1.4"], "band": [[0.0, 0.0], [0.2, 0.36], [0.1, 1.52], [0.2, 0.94], [0.3, 0.76], [0.9, 1.1], [1.3, 1.9], [1.6, 3.21], [2.2, 3.12], [2.8, 2.8], [3.0, 2.18]], "other_bands'_tops_eV": ["3.81", "3.93 (unfinished)", "3.98 (unfinished)", "4.01 (unfinished)", "4.53 (unfinished)"], "proposed_paths_that_gave_no_band": 1, "moved_with_spin": false, "rise_in_the_cell's_pressure_from_start_to_top_GPa": 1.49}, "notes_on_the_results": {"doubts": ["The host settled by 1.4 eV around this guest, so its cell is no longer quite the one that other guests met."]}}, {"cell": 2, "doubts": ["Some of these results are doubtful; see the notes after them."], "solution_energy_eV": {"PBEsol": -0.46, "RPBE": -0.01}, "barrier_eV": {"RPBE": 1.64}, "top_over_the_element_eV": {"r²SCAN": 1.69, "PBEsol": 1.43, "RPBE": 1.63}, "end_over_start_eV": {"r²SCAN": 0.95, "PBEsol": 1.07, "RPBE": 0.91}, "log10_of_the_hop's_rate_per_s": {"100 °C": {"r²SCAN": -12.6, "PBEsol": -12.6, "RPBE": -9.3, "spread": 3.3}, "400 °C": {"r²SCAN": -1.0, "PBEsol": -1.0, "RPBE": 0.8, "spread": 1.8}}, "host_settled_by_eV": {"r²SCAN": 0.86}, "in_r²SCAN": {"start's_distance_from_the_void_Å": 0.4, "at_the_start": {"neighbours": {"W": {"count": 8, "shortest_Å": 2.52, "mean_Å": 2.71}}, "charge_e": -0.81, "volume_Å³": 17.0, "moment_μB": 0.0, "atoms_near": "W -0.87 2.15 -0.98; N -0.57 -1.64 1.91; W 0.79 -2.46 0.01; W 1.77 1.37 1.34; W -1.00 0.30 2.45; W -2.16 -1.60 0.64; W 0.42 0.33 -2.76; W -1.55 -1.24 -2.00; N 1.20 2.61 -0.19; W 2.53 -0.65 -1.27; N 1.91 -0.58 2.29; N -1.60 0.96 -2.52; N -3.05 -0.50 -0.81; N 0.23 1.93 2.63; N 3.33 0.34 0.32; N -2.94 -0.10 1.90"}, "host_atoms_displaced_over_1_Å_at_the_start": {"N": 3}, "rise_in_the_cell's_pressure_on_insertion_GPa": 1.69, "estimated_change_at_a_relaxed_volume_eV": {"solution_energy": -0.05, "barrier": -0.01}, "at_the_top": {"neighbours": {"N": {"count": 1, "shortest_Å": 2.44, "mean_Å": 2.44}, "W": {"count": 8, "shortest_Å": 2.48, "mean_Å": 2.82}}, "charge_e": -0.61, "volume_Å³": 16.8, "moment_μB": 0.0}, "moving_most_across_the_top": "the guest", "at_the_end": {"neighbours": {"N": {"count": 1, "shortest_Å": 2.26, "mean_Å": 2.26}, "W": {"count": 10, "shortest_Å": 2.52, "mean_Å": 2.87}}, "charge_e": -0.62, "volume_Å³": 16.0, "moment_μB": 0.0}, "jump_Å": 2.74, "neighbours_left_behind": 4, "other_atoms_that_moved_over_1_Å": ["N 1.6", "N 1.1"], "band": [[0.0, 0.0], [0.1, 0.36], [1.2, 0.69], [1.1, 0.62], [1.2, 0.78], [1.7, 1.72], [2.7, 0.8]], "other_bands'_tops_eV": ["2.26", "2.46 (unfinished)", "2.55 (unfinished)", "3.19 (unfinished)", "3.32 (unfinished)", "3.35 (unfinished)"], "moved_with_spin": false, "rise_in_the_cell's_pressure_from_start_to_top_GPa": 0.21}, "notes_on_the_results": {"doubts": ["The host settled by 0.9 eV around this guest, so its cell is no longer quite the one that other guests met."]}}, {"cell": 3, "solution_energy_eV": {"r²SCAN": 1.46, "PBEsol": 1.2, "RPBE": 1.54}, "barrier_eV": {"r²SCAN": 1.22, "PBEsol": 1.15, "RPBE": 1.19}, "top_over_the_element_eV": {"r²SCAN": 2.69, "PBEsol": 2.35, "RPBE": 2.73}, "end_over_start_eV": {"r²SCAN": 0.77, "PBEsol": 0.69, "RPBE": 0.68}, "log10_of_the_hop's_rate_per_s": {"100 °C": {"r²SCAN": -3.6, "PBEsol": -2.7, "RPBE": -3.2, "spread": 0.9}, "400 °C": {"r²SCAN": 4.0, "PBEsol": 4.5, "RPBE": 4.2, "spread": 0.5}}, "in_r²SCAN": {"start's_distance_from_the_void_Å": 1.1, "at_the_start": {"neighbours": {"N": {"count": 2, "shortest_Å": 2.0, "mean_Å": 2.01}, "W": {"count": 7, "shortest_Å": 2.53, "mean_Å": 2.8}}, "charge_e": -0.06, "volume_Å³": 15.3, "moment_μB": 0.0}, "host_atoms_displaced_over_1_Å_at_the_start": {"N": 1}, "rise_in_the_cell's_pressure_on_insertion_GPa": 2.42, "estimated_change_at_a_relaxed_volume_eV": {"solution_energy": -0.1, "barrier": 0.06}, "at_the_top": {"neighbours": {"N": {"count": 1, "shortest_Å": 2.4, "mean_Å": 2.4}, "W": {"count": 8, "shortest_Å": 2.5, "mean_Å": 2.87}}, "charge_e": -0.54, "volume_Å³": 18.0, "moment_μB": 0.0}, "moving_most_across_the_top": "W, 3.5 Å from the guest", "at_the_end": {"neighbours": {"N": {"count": 2, "shortest_Å": 2.12, "mean_Å": 2.27}, "W": {"count": 7, "shortest_Å": 2.48, "mean_Å": 2.78}}, "charge_e": -0.47, "volume_Å³": 17.6, "moment_μB": 0.0}, "jump_Å": 2.17, "neighbours_left_behind": 4, "other_atoms_that_moved_over_1_Å": ["W 2.1"], "band": [[0.0, 0.0], [0.1, 0.29], [0.3, 0.56], [1.3, 0.34], [1.4, 0.32], [1.5, 0.8], [1.6], [1.6, 1.33], [1.8, 1.36], [2.2, 1.11], [2.2, 0.99]], "other_bands'_tops_eV": ["1.74", "1.75", "1.91 (unfinished)", "2.46 (unfinished)", "2.86 (unfinished)"], "proposed_paths_that_gave_no_band": 1, "moved_with_spin": false, "rise_in_the_cell's_pressure_from_start_to_top_GPa": -0.91}}, {"cell": 3, "barrier_eV": {"PBEsol": 3.28, "RPBE": 2.85}, "end_over_start_eV": {"PBEsol": 3.14, "RPBE": 2.78}, "log10_of_the_hop's_rate_per_s": {"100 °C": {"r²SCAN": -28.5, "PBEsol": -31.4, "RPBE": -25.6, "spread": 5.8}, "400 °C": {"r²SCAN": -9.8, "PBEsol": -11.4, "RPBE": -8.2, "spread": 3.2}}, "in_r²SCAN": {"start's_distance_from_the_void_Å": 1.0, "at_the_start": {"neighbours": {"W": {"count": 9, "shortest_Å": 2.58, "mean_Å": 2.88}}, "charge_e": -0.71, "volume_Å³": 18.4, "moment_μB": 0.0}, "host_atoms_displaced_over_1_Å_at_the_start": {"N": 7, "W": 5}, "rise_in_the_cell's_pressure_on_insertion_GPa": 1.18, "estimated_change_at_a_relaxed_volume_eV": {"solution_energy": -0.03, "barrier": -0.21}, "at_the_top": {"neighbours": {"N": {"count": 1, "shortest_Å": 2.39, "mean_Å": 2.39}, "W": {"count": 9, "shortest_Å": 2.56, "mean_Å": 2.89}}, "charge_e": -0.68, "volume_Å³": 18.6, "moment_μB": 0.0}, "moving_most_across_the_top": "the guest", "at_the_end": {"neighbours": {"N": {"count": 1, "shortest_Å": 2.25, "mean_Å": 2.25}, "W": {"count": 8, "shortest_Å": 2.47, "mean_Å": 2.74}}, "charge_e": -0.72, "volume_Å³": 18.3, "moment_μB": 0.0}, "jump_Å": 2.99, "neighbours_left_behind": 7, "other_atoms_that_moved_over_1_Å": ["W 1.5"], "band": [[0.0, 0.0], [0.0, 0.3], [0.0, 0.27], [0.3, 0.44], [0.8, 0.93], [1.2, 1.37], [1.5, 1.8], [1.9, 2.38], [2.2, 2.62], [2.6, 2.89], [3.0, 2.82]], "other_bands'_tops_eV": ["3.90", "4.43", "4.43 (unfinished)", "4.54 (unfinished)", "4.95 (unfinished)"], "moved_with_spin": false, "rise_in_the_cell's_pressure_from_start_to_top_GPa": 2.58}}], "run_times": ["a search for paths on the learned potential PET-MAD-S 1.6 (109 atoms): 5,554 s on 16 vCPUs (AMD EPYC).", "r²SCAN relaxations and elastic bands in our DFT code, for a guest in a void, 12 runs (109 atoms): 25 to 159 s each on one H200.", "searches for saddles and their ends with a learned potential, and not DFT, 13 runs (109 atoms): 22 to 109 s each on one shared H100.", "searches for lower electronic states, and single points in r²SCAN, PBEsol and RPBE, in our DFT code, 4 runs (108 to 109 atoms): 32 to 86 s each on one H200.", "r²SCAN relaxations and elastic bands in our DFT code, for a guest in a void, 17 runs (109 atoms): 36 to 119 s each on one H100.", "a search for paths on the learned potential PET-MAD-S 1.6, 6 runs (109 atoms): 1,141 to 2,645 s each on 4 vCPUs (AMD EPYC, Intel Xeon).", "searches for lower electronic states, and single points in r²SCAN, PBEsol and RPBE, in our DFT code, 8 runs (108 to 109 atoms): 30 to 109 s each on one H100.", "r²SCAN relaxations and elastic bands in our DFT code, for a guest in a void, 2 runs (109 atoms): 888 to 978 s each on 16 vCPUs (AMD EPYC 9R45, Intel Xeon).", "r²SCAN relaxation of an element's crystal in our DFT code (1 atoms): 9 s on 8 vCPUs (AMD EPYC).", "PBEsol relaxation of an element's crystal in our DFT code (1 atoms): 9 s on 8 vCPUs (AMD EPYC).", "RPBE relaxation of an element's crystal in our DFT code (1 atoms): 8 s on 8 vCPUs (AMD EPYC)."]}